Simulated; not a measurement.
{"formula": "Ba3Te2O9", "space_group": "P6_3/mmc", "property": "Bader charges", "method": {"name": "r²SCAN, with Bader's analysis of the density", "program": "our DFT code", "known_error": "In our tests on over 100 crystals, our DFT code's and VASP's mean charges of an element differed by 0.01 e in the median, and by about 0.3 e at most, in perchlorates, where our DFT code's match a calculation with all the electrons."}, "notes": ["A Bader charge is not an oxidation state: in a salt it's usually smaller, and in an alloy it also counts how the atoms share the space.", "Our own script averages the atoms' charges, and gives any maximum of the density on a bond between two like atoms of a non-metal or metalloid to those atoms.", "The values leave out spin–orbit coupling.", "The remaining notes are on the crystal's structure and ground state.", "The gap in r²SCAN is typically 20 to 30% too narrow, by our tests."], "values": {"mean_charges_e": {"Ba": 1.65, "Te": 3.3, "O": -1.29}, "mean_basin_volumes_Å3": {"Ba": 23.3, "Te": 8.9, "O": 14.1}}, "structure": {"cell": {"a": 5.88, "c": 14.359}, "sites": [["Ba", "2c", "1/3", "2/3", 0.25], ["Ba", "4f", "1/3", "2/3", 0.5608], ["Te", "4e", 0, 0, 0.1495], ["O", "6h", 0.8572, 0.7144, 0.25], ["O", "12k", 0.1634, 0.3268, 0.0911]], "relaxed_in": "r²SCAN", "starting_structure": "a measured one from the Crystallography Open Database"}, "ground_state": {"method": "r²SCAN", "program": "our DFT code", "energy_above_hull_meV_per_atom": 0, "magnetic_order": "none"}, "run_times": {"this_property": ["Our DFT code, r²SCAN single point with Bader charges (28 atoms, 147 k-points): 34 s on 4 vCPUs (AMD EPYC)."]}}